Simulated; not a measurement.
{"formula": "EuPaIr2", "space_group": "Pmmn", "property": "relaxed structure and formation energy", "method": {"name": "r²SCAN", "program": "dft", "known_error": "On compounds of Pa to Cm in our tests, with or without rVV10, it missed over 50 measured formation enthalpies by 0.07 to 0.08 eV per atom and 147 volumes by 2.2% on average. Its competing phases and elements may have used any of our builds. Put on one zero, their energies agreed within 0.13 meV per atom in nine of ten, but about one magnetic run in fifty ended in another state."}, "notes": ["A learned potential took the relaxation's first steps, and DFT finished it. No distortion of lower symmetry was looked for, except any that an order of spins or orbitals brings, so the crystal may be unstable against one.", "The values with spin–orbit coupling rest on a further run, with no atom moved and the spins started along c. All the others leave it out. With Pa to Cm we haven't tested the coupling's effect on the formation energy against measurement, and it can differ much between functionals and between programs.", "The hull is built from a list of measured and predicted phases of these elements, in the same method. Most of those were relaxed by a learned potential and then loosely by DFT, which in a few left the potential's cell as it was.", "In our tests the cohesive energies of 22 transition metals missed by 0.4 eV per atom on average, and a compound carries its elements' errors in proportion.", "In our tests the cohesive energies of Th to Cm missed by up to 1 eV per atom.", "The states at the Fermi level are averaged over about 0.1 eV.", "Our list of phases has no other structure of this formula, so none was compared.", "Few compounds of Pa have been made, so a missing competing phase is likelier than usual.", "r²SCAN puts Eu's filled 4f levels too high, which narrows the gap of a compound of divalent Eu or closes it, and its volume can be 5% too small. It also binds trivalent Eu too weakly, by about 0.6 eV for each Eu atom beyond its usual error, in our test against measurement.", "Protactinium has no stable isotope, so this crystal is radioactive.", "DFT can miss strong correlation in the 5f bands of protactinium, so the real states at the Fermi level may be quite different.", "r²SCAN can choose the wrong magnetic order in a metal."], "caution": "Some of these results are doubtful; see the notes after them.", "structure": {"origin_choice": 2, "cell": {"a": 4.3, "b": 5.674, "c": 7.732}, "sites": [["Eu", "2a", 0.25, 0.25, 0.0763], ["Pa", "2b", 0.25, 0.75, 0.4179], ["Ir", "4e", 0.25, 0.0002, 0.7199]], "relaxed_in": "r²SCAN", "before_relaxation": {"source": "a guess, made by putting other elements into another crystal's structure, and relaxing or resizing it with learned potentials", "space_group": "Pmmn", "origin_choice": 2, "cell": {"a": 4.287, "b": 5.706, "c": 7.716}, "sites": [["Eu", "2a", 0.25, 0.25, 0.0778], ["Pa", "2b", 0.25, 0.75, 0.4201], ["Ir", "4e", 0.25, 0.0014, 0.7221]]}}, "values": {"formation_energy_eV_per_atom": -0.823, "energy_above_hull_meV_per_atom": 0, "cohesive_energy_eV_per_atom": 6.52, "band_gap_eV": 0.0, "states_at_fermi_level_per_eV_per_atom": 0.87, "unenhanced_sommerfeld_coefficient_mJ_per_K2_per_mol_of_atoms": 2.06, "density_g_per_cm3": 13.51, "volume_Å3_per_atom": 23.58, "magnetic_order": "antiferromagnetic", "kind_of_order_is_decided_in_this_method": false, "net_moment_μB_per_formula_unit": 0.0, "formation_energy_with_spin_orbit_eV_per_atom": -0.831, "band_gap_with_spin_orbit_eV": 0.0, "states_at_fermi_level_with_spin_orbit_per_eV_per_atom": 1.06, "dimensions_of_bonding": 3, "is_polar": false, "nearest_neighbours_Å": {"Pa–Ir": 2.73, "Eu–Ir": 3.02}, "neighbours": {"Eu": "6 Ir (4 at 3.02 and 2 at 3.10 Å), 4 Eu at 3.75 Å and 2 Pa at 3.88 Å", "Pa": "6 Ir (2 at 2.73 and 4 at 2.79 Å), 4 Pa at 3.78 Å and 2 Eu at 3.88 Å", "Ir": "3 Pa (1 at 2.73 and 2 at 2.79 Å), 2 Ir at 2.83 and 2.84 Å and 3 Eu (2 at 3.02 and 1 at 3.10 Å)"}, "lowest_mixture_of_other_formulas": [{"formula": "Eu5Ir2", "space_group": "C2/c", "share_of_atoms": 0.35, "formation_energy_eV_per_atom": -0.417, "structure_is_by_analogy": true}, {"formula": "PaIr", "space_group": "Cmcm", "share_of_atoms": 0.35, "formation_energy_eV_per_atom": -0.969, "structure_is_by_analogy": true}, {"formula": "PaIr3", "space_group": "Pm-3m", "share_of_atoms": 0.3, "formation_energy_eV_per_atom": -0.893, "structure_is_from": "the Materials Project"}], "energy_above_that_mixture_meV_per_atom": -70}, "notes_on_the_results": {"notes": ["The formation energy is relative to distorted bcc Eu (antiferromagnetic in r²SCAN), tetragonal Pa and fcc Ir.", "The relaxed crystal is itself among the listed phases, one built by analogy with a form of LaPaIr₂.", "The magnetic order is undecided, since the lowest states are too close to rank with confidence.", "Spin–orbit coupling's change in the states at the Fermi level is so large that it may come from a sharp peak in the density of states, and is then unreliable."]}, "run_times": {"relaxation_and_ground_state": ["The learned potential PET-OMat, first guess at the structure, which DFT may not use (8 atoms): 13 s on 4 vCPUs (AMD EPYC).", "r²SCAN single point, 5 runs (8 atoms, spin-polarised): from 9 s (48 k-points) to 39 s (240 k-points, light settings) on 4 vCPUs, summing to 2.2 min.", "r²SCAN single point, 8 runs (spin-polarised): from 18 s (16 atoms, 120 k-points, light settings) to 42 s (16 atoms, 128 k-points, light settings) on 16 vCPUs (Intel Xeon), summing to 3.8 min.", "r²SCAN relaxation (8 atoms, 210 k-points, spin-polarised, 5 steps): 28 s on 16 vCPUs (Intel Xeon).", "r²SCAN single point with band energies (16 atoms, 252 k-points, bands at 138 k-points, spin-polarised): 61 s on 16 vCPUs (Intel Xeon).", "r²SCAN single point with density of states (16 atoms, 64 k-points, 512-point k-mesh for the density of states, spin-polarised): 34 s on 16 vCPUs (Intel Xeon).", "r²SCAN+SOC single point with density of states (16 atoms, 64 k-points, 512-point k-mesh for the density of states): 7.9 min on 16 vCPUs (Intel Xeon).", "Together these used 3.8 vCPU-hours."]}}